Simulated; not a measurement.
{"formula": "Dy7Co4InGe12", "space_group": "P4/m", "property": "Bader charges", "method": {"name": "r²SCAN, with Bader's analysis of the density", "program": "our DFT code", "known_error": "In our tests on ten compounds of lanthanides with 4f in the core, our DFT code's charge on the lanthanide was 0.03 to 0.08 e higher than VASP's, and no other element's differed by more."}, "notes": ["Sites are numbered by element in the order of the structure's list, and are given only where an element's atoms differ by 0.05 e or more.", "A Bader charge is not an oxidation state: in a salt it's usually smaller, and in an alloy it also counts how the atoms share the space.", "Our own script averages the atoms' charges, and gives any maximum of the density on a bond between two like atoms of a non-metal or metalloid to those atoms.", "Electrons between the atoms, as in an electride, count as an atom's unless the density has a maximum there.", "The remaining notes are on the crystal's structure and ground state.", "Dy is calculated as trivalent, with its 4f electrons held in the core, so their moment and levels are left out. Its PAW file is pslibrary's, regenerated with an added f projector that was set by agreement with VASP."], "structure": {"cell": {"a": 10.315, "c": 4.167}, "sites": [["Dy", "1a", 0, 0, 0], ["Dy", "2f", 0, 0.5, 0.5], ["Dy", "4k", 0.3211, 0.3255, 0.5], ["Co", "4j", 0.1176, 0.7231, 0], ["In", "1c", 0.5, 0.5, 0], ["Ge", "4j", 0.1122, 0.2868, 0], ["Ge", "4j", 0.2124, 0.5152, 0], ["Ge", "4k", 0.0639, 0.8032, 0.5]], "relaxed_in": "r²SCAN", "starting_structure": "a measured one from the Crystallography Open Database"}, "values": {"mean_charges_e": {"Dy": 1.52, "Co": -0.49, "In": -0.48, "Ge": -0.68}, "charges_of_unlike_sites_e": {"Dy1": 1.57, "Dy2": 1.58, "Dy3": 1.47, "Ge1": -0.52, "Ge2": -1.16, "Ge3": -0.37}, "mean_basin_volumes_Å3": {"Dy": 16.6, "Co": 13.9, "In": 26.2, "Ge": 20.5}}, "ground_state": {"method": "r²SCAN", "program": "our DFT code", "energy_above_hull_meV_per_atom": 0, "magnetic_order_without_4f_moments": "none"}, "run_times": {"this_property": ["Our DFT code, r²SCAN single point with Bader charges (24 atoms, 192 k-points): 76 s on 16 vCPUs (Intel Xeon)."]}}